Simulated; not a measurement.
{"formula": "Rb2KUO4", "space_group": "C2/m", "property": "Bader charges", "method": {"name": "r²SCAN+U (U = 1 eV on uranium), with Bader's analysis of the density", "program": "our DFT code", "known_error": "In our tests on over 100 crystals, our DFT code's and VASP's mean charges of an element differed by 0.01 e in the median, and by about 0.3 e at most, in perchlorates, where our DFT code's match a calculation with all the electrons."}, "notes": ["Sites are numbered by element in the order of the structure's list, and are given only where an element's atoms differ by 0.05 e or more.", "A Bader charge is not an oxidation state: in a salt it's usually smaller, and in an alloy it also counts how the atoms share the space.", "Our own script averages the atoms' charges, and gives any maximum of the density on a bond between two like atoms of a non-metal or metalloid to those atoms.", "The values leave out spin–orbit coupling.", "The remaining notes are on the crystal's structure and ground state.", "The ground state's moments on uranium are the spins alone, without the orbital moments that spin–orbit coupling brings. The real moments on uranium, and their order, may be quite different, or they may vanish.", "In our tests on UO₂, CeO₂ and CeF₃, the gap in r²SCAN+U was about 1 to 3 eV too narrow (against the measured gaps in Chen and Kaltsoyannis, J. Phys. Chem. C 126, 11426, 2022; Lukens et al., Chemical Science, 2023; and Itoh et al., Journal of Luminescence, 2009).", "With spin–orbit coupling a gap in r²SCAN+U is usually too narrow, so it needn't be nearer the real one than the gap without.", "r²SCAN+U can choose the wrong magnetic order, or give one to a crystal that really has none."], "structure": {"cell": {"a": 12.884, "b": 3.599, "c": 6.591, "beta": 103.33}, "sites": [["Rb", "4i", 0.262, 0, 0.7616], ["K", "2a", 0, 0, 0], ["U", "2d", 0, 0.5, 0.5], ["O", "4i", 0.0906, 0, 0.4125], ["O", "4i", 0.4026, 0, 0.2103]], "relaxed_in": "r²SCAN+U (U = 1 eV on uranium)", "starting_structure": "a calculated one from the Alexandria database"}, "values": {"mean_charges_e": {"Rb": 0.82, "K": 0.82, "U": 2.72, "O": -1.29}, "charges_of_unlike_sites_e": {"O1": -1.33, "O2": -1.26}, "mean_basin_volumes_Å3": {"Rb": 24.8, "K": 18.4, "U": 16.3, "O": 16.1}}, "ground_state": {"method": "r²SCAN+U", "program": "our DFT code", "energy_above_hull_meV_per_atom": 0, "magnetic_order": "antiferromagnetic"}, "run_times": {"this_property": ["Our DFT code, r²SCAN+U single point with Bader charges (16 atoms, 144 k-points, spin-polarised): 39 s on 16 vCPUs (Intel Xeon)."]}}